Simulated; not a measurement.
{"formula": "Ba2Pt4CuGe3", "space_group": "P-4m2", "property": "relaxed structure and formation energy", "method": {"name": "r²SCAN", "program": "our DFT code", "known_error": "On alloys and other crystals with few anions or none in our tests, it missed measured formation enthalpies by 0.05 eV per atom and volumes by 1.5% on average. Its competing phases and elements may have used any of our builds. Put on one zero, their energies agreed within 0.13 meV per atom in nine of ten, but about one magnetic run in fifty ended in another state."}, "notes": ["A learned potential took the relaxation's first steps, and DFT finished it. No distortion of lower symmetry was looked for, except any that an order of spins or orbitals brings, so the crystal may be unstable against one.", "The values with spin–orbit coupling rest on a further run, with no atom moved. All the others leave it out. In our tests on six compounds, our DFT code and VASP differed by 0.01 eV per atom on average in the coupling's effect on the formation energy.", "The hull is built from a list of measured and predicted phases of these elements, in the same method. Most of those were relaxed by a learned potential and then loosely by DFT, which in a few left the potential's cell as it was.", "In our tests the cohesive energies of 22 transition metals missed by 0.4 eV per atom on average, and a compound carries its elements' errors in proportion.", "The states at the Fermi level are averaged over about 0.1 eV.", "A label such as Pt1 counts that element's sites, in the structure's order.", "The formation energy is relative to bcc Ba, fcc Pt, fcc Cu and diamond Ge.", "Our list of phases has no other structure of this formula, so none was compared."], "structure": {"cell": {"a": 4.476, "c": 10.266}, "sites": [["Ba", "2g", 0, 0.5, 0.2569], ["Pt", "1a", 0, 0, 0], ["Pt", "1b", 0.5, 0.5, 0], ["Pt", "2g", 0, 0.5, 0.6243], ["Cu", "1c", 0.5, 0.5, 0.5], ["Ge", "1d", 0, 0, 0.5], ["Ge", "2g", 0, 0.5, 0.8794]], "relaxed_in": "r²SCAN", "before_relaxation": {"source": "a calculated one from the Alexandria database", "space_group": "P-4m2", "cell": {"a": 4.525, "c": 10.353}, "sites": [["Ba", "2g", 0, 0.5, 0.2567], ["Pt", "1a", 0, 0, 0], ["Pt", "1b", 0.5, 0.5, 0], ["Pt", "2g", 0, 0.5, 0.6252], ["Cu", "1c", 0.5, 0.5, 0.5], ["Ge", "1d", 0, 0, 0.5], ["Ge", "2g", 0, 0.5, 0.8798]]}}, "values": {"formation_energy_eV_per_atom": -0.717, "energy_above_hull_meV_per_atom": 67, "cohesive_energy_eV_per_atom": 4.95, "band_gap_eV": 0.0, "states_at_fermi_level_per_eV_per_atom": 0.51, "unenhanced_sommerfeld_coefficient_mJ_per_K2_per_mol_of_atoms": 1.21, "density_g_per_cm3": 10.79, "volume_Å3_per_atom": 20.57, "magnetic_order": "none", "formation_energy_with_spin_orbit_eV_per_atom": -0.691, "band_gap_with_spin_orbit_eV": 0.0, "states_at_fermi_level_with_spin_orbit_per_eV_per_atom": 0.53, "dimensions_of_bonding": 3, "is_polar": false, "nearest_neighbours_Å": {"Pt–Ge": 2.56, "Pt–Cu": 2.58, "Ba–Cu": 3.35}, "neighbours": {"Ba": "2 Cu at 3.35 Å, 6 Ge (2 at 3.35 and 4 at 3.46 Å) and 8 Pt (4 at 3.39 and 4 at 3.46 Å) [1 more Ge at 3.88 Å]", "Pt1 and Pt2": "4 Ge at 2.56 Å, 4 Pt at 3.17 Å and 4 Ba at 3.46 Å", "Pt3": "2 Cu at 2.58 Å, 3 Ge (2 at 2.58 and 1 at 2.62 Å) and 4 Ba at 3.39 Å", "Cu": "4 Pt at 2.58 Å, 4 Ge at 3.17 Å and 4 Ba at 3.35 Å", "Ge1": "4 Pt at 2.58 Å, 4 Cu at 3.17 Å and 4 Ba at 3.35 Å", "Ge2": "5 Pt (4 at 2.56 and 1 at 2.62 Å) and 4 Ba at 3.46 Å [1 more Ba at 3.88 Å]"}, "lowest_mixture_of_other_formulas": [{"formula": "BaPt2Ge2", "space_group": "C2/c", "share_of_atoms": 0.643, "formation_energy_eV_per_atom": -0.85, "structure_is_from": "OQMD"}, {"formula": "BaPt3Cu2", "space_group": "P6/mmm", "share_of_atoms": 0.171, "formation_energy_eV_per_atom": -0.564, "structure_is_from": "Alexandria"}, {"formula": "BaPtGe", "space_group": "P2_13", "share_of_atoms": 0.129, "formation_energy_eV_per_atom": -1.021, "structure_is_from": "the Materials Project"}, {"formula": "PtCu3", "space_group": "Pm-3m", "share_of_atoms": 0.057, "formation_energy_eV_per_atom": -0.158, "structure_is_from": "the Materials Project"}], "energy_above_that_mixture_meV_per_atom": 67}, "notes_on_the_results": {"notes": ["No lower state came from starting with parallel or opposed spins."]}, "run_times": {"relaxation_and_ground_state": ["The learned potential PET-MAD, first guess at the structure, which DFT may not use (10 atoms): 18 s on 4 vCPUs (AMD EPYC).", "Our DFT code, r²SCAN single point, 12 runs (10 atoms): from 15 s (75 k-points, spin-polarised) to 40 s (192 k-points, spin-polarised, light settings) on 4 vCPUs (AMD EPYC), summing to 4.9 min.", "Our DFT code, r²SCAN single point, 2 runs (20 atoms, spin-polarised, light settings): 24 s (98 k-points) and 32 s (128 k-points) on 16 vCPUs (AMD EPYC).", "Our DFT code, r²SCAN relaxation (10 atoms, 196 k-points, 6 steps): 14 s on 16 vCPUs (AMD EPYC).", "Our DFT code, r²SCAN single point with band energies (10 atoms, 256 k-points, bands at 121 k-points): 18 s on 16 vCPUs (AMD EPYC).", "Our DFT code, r²SCAN single point with density of states (10 atoms, 147 k-points, 1,176-point k-mesh for the density of states): 20 s on 16 vCPUs (AMD EPYC).", "Our DFT code, r²SCAN+SOC single point with density of states (10 atoms, 147 k-points, 1,176-point k-mesh for the density of states): 66 s on 16 vCPUs (AMD EPYC).", "Together these used 67 vCPU-minutes."]}}